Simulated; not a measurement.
{"formula": "UV2Al20", "space_group": "Fd-3m", "property": "altermagnetism and spin splitting", "method": {"name": "r²SCAN", "program": "dft", "known_error": "Its classing of a given order agreed with a second analysis for all 137 antiferromagnets in our tests, so it is as sure as the calculated order and structure."}, "notes": ["These values belong to the calculated collinear order, which may well not be the real one, and another order would have others.", "The values leave out spin–orbit coupling.", "The remaining notes are on the crystal's structure and ground state.", "A partly filled 5f shell has several states in r²SCAN, and a calculation can end in one that is up to 0.1 eV per atom above the lowest, with another gap and another ranking of the magnetic orders. In our tests, r²SCAN's volumes for metals with moments on uranium ran from 4% too small to 7% too large.", "The moments on uranium are the spins alone, without the orbital moment, which opposes the spin and is usually as large or larger. The real moments on uranium, and their order, may be quite different, and in many such metals they vanish.", "DFT can miss strong correlation in the 5f bands of uranium, so the real states at the Fermi level may be quite different.", "r²SCAN can give a metal moments that are too large, or that the real one lacks, and can choose the wrong order."], "values": {"is_altermagnet": false, "largest_spin_moment_within_a_sphere_μB": 2.24}, "structure": {"origin_choice": 2, "cell": {"a": 14.365}, "sites": [["U", "8a", 0.125, 0.125, 0.125], ["V", "16d", 0.5, 0.5, 0.5], ["Al", "16c", 0, 0, 0], ["Al", "48f", 0.4877, 0.125, 0.125], ["Al", "96g", 0.0593, 0.0593, 0.3249]], "relaxed_in": "r²SCAN", "starting_structure": "a calculated one from the Materials Project"}, "ground_state": {"method": "r²SCAN", "program": "dft", "energy_above_hull_meV_per_atom": 0, "magnetic_order": "antiferromagnetic"}, "notes_on_the_results": {"notes": ["In the calculated order, spins are opposed in all of the U–U pairs at 6.22 Å. The real crystal's pattern can be another.", "It isn't an altermagnet, since an inversion takes one spin's atoms to the other's, which makes the two spins' bands the same at every k-point. None of the orders that were searched is one."]}}